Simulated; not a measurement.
{"formula": "Ti6FeIn2", "space_group": "Amm2", "property": "orbital make-up of the electronic states", "method": {"name": "r²SCAN, with Löwdin's projections of the states", "program": "our DFT code", "known_error": "In our tests on 61 crystals, our DFT code and VASP agreed within 0.05 eV on a centre and 1 point on a share nine times in ten, but another choice of orbitals often changes a share by 10 to 60% of itself, and typically moves a centre by 0.1 eV, or by 0.3 for an early metal's d and 0.7 for a metal's p."}, "notes": ["Our DFT code projects the states on free atoms' orbitals, made orthogonal by Löwdin's method, and our own script averages over energy, so counts and shares are approximate.", "A shell's centre is the mean energy of the middle 80% of its filled states, over all its element's atoms, and its marks are the means around their 10% and 90% points. Its count includes its share of the bonds, so a formally empty shell has one too.", "Energies are from the Fermi level, and states are counted down to −12 eV, or −17 for Ti 3d, In 5s and In 5p. A shell may have gaps between its marks, so its centre is a mean and needn't be a level. Weight in a distant band can pull a mark far out, and the centre too.", "Densities of states are of both spins, and are converged to about 5%, except beside narrow peaks and in dips. Those at the Fermi level are averaged over about 0.1 eV, so beside a steep edge they take in its tail.", "The rest of the states lies in shells that aren't named, such as most elements' outer s, or in no orbital, as between the atoms. Most metals' empty p shells aren't projected on, so their neighbours' counts and shares take in part of that weight.", "These states are calculated without spin–orbit coupling, which would split In 5p.", "The remaining notes are on the crystal's structure and ground state.", "r²SCAN puts the magnetic metals Cr, Fe and Co too low in energy beside many of their compounds, so one that has been made can seem unstable, most of all where that element is among its competing phases.", "r²SCAN can give a metal moments that are too large, or that the real one lacks, and can choose the wrong order."], "caution": "The crystal's structure or ground state is in some doubt; see the notes after the results.", "values": {"filled_shells": {"Ti 3d": {"electrons_per_atom": 2.9, "centre_eV": -1.23, "lower_mark_eV": -3.1, "upper_mark_eV": -0.2}, "Fe 3d": {"electrons_per_atom": 6.9, "centre_eV": -2.11, "lower_mark_eV": -2.9, "upper_mark_eV": -1.0}, "In 5s": {"electrons_per_atom": 1.2, "centre_eV": -5.83, "lower_mark_eV": -7.7, "upper_mark_eV": -2.4}, "In 5p": {"electrons_per_atom": 2.7, "centre_eV": -2.25, "lower_mark_eV": -5.3, "upper_mark_eV": -0.6}}, "states_at_the_fermi_level_per_eV_per_atom": 0.77, "mean_states_per_eV_per_atom_in_ranges_from_the_fermi_level": {"−1.5 to 0 eV": 1.17, "−0.3 to 0 eV": 1.37, "0 to 0.3 eV": 0.44, "0 to 1.5 eV": 1.02}, "shares_at_the_fermi_level_percent": {"Ti 3d": 79, "Fe 3d": 7, "In 5p": 5, "the rest": 10}, "states_at_the_fermi_level_per_eV_per_atom_of_its_element": {"Ti 3d": 0.91, "Fe 3d": 0.48, "In 5s": 0.011, "In 5p": 0.16}}, "structure": {"cell": {"a": 3.112, "b": 13.496, "c": 7.577}, "sites": [["Ti", "2a", 0, 0, 0], ["Ti", "2b", 0.5, 0, 0.4175], ["Ti", "4d", 0, 0.1868, 0.463], ["Ti", "4e", 0.5, 0.1284, 0.7594], ["Fe", "2a", 0, 0, 0.6702], ["In", "4e", 0.5, 0.1613, 0.1453]], "relaxed_in": "r²SCAN", "starting_structure": "a calculated one from the Alexandria database"}, "ground_state": {"method": "r²SCAN", "program": "our DFT code", "energy_above_hull_meV_per_atom": 65, "magnetic_order": "antiferromagnetic"}, "notes_on_the_results": {"notes": ["Within 1.5 eV of the Fermi level the density of states, per eV and atom and averaged over about 0.1 eV, is highest (1.51) at +1.10 eV. Within 1.5 eV of the Fermi level it is lowest (0.43) at +0.20 eV.", "The remaining notes are on the crystal's structure and ground state.", "The crystal's relaxation began in space group P-62m with 9 atoms in the primitive cell, and didn't keep that symmetry.", "Against the structure on which the magnetic orders were first compared, the lowest one's relaxation strains the crystal by up to 2.0% and shifts atoms by up to 0.18 Å."]}, "run_times": {"this_property": ["Our DFT code, r²SCAN single point with density of states (18 atoms, 7×7×7 k-mesh, 12×12×12 k-mesh for the density of states, spin-polarised): 3.9 min on 16 vCPUs (AMD EPYC)."]}}